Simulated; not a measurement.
{"formula": "MnInF3", "space_group": "Pm-3m", "property": "band gap", "method": {"name": "HSE06, without phonons or spin–orbit coupling", "program": "dft", "known_error": "We have no test on such magnets, and in our tests on 44 magnetic insulators of 3d metals HSE06 missed the measured gap by 0.7 eV on average."}, "notes": ["Whether the gap is direct is judged in the zone of the magnetic cell, which is twice as large as the crystal's primitive cell and folds its bands.", "Excitations within a partly filled d shell can absorb light far below this gap.", "HSE06 with spin–orbit coupling isn't set up here for magnets.", "Spin–orbit coupling, which is left out, may change this gap.", "The remaining notes are on the crystal's structure and ground state.", "r²SCAN+U can choose the wrong magnetic order, or give one to a crystal that really has none."], "caution": "The crystal's structure or ground state is in some doubt; see the notes after the results.", "values": {"band_gap_eV": 3.94, "gap_type": "direct", "least_direct_gap_eV": 3.94, "band_gap_with_spin_orbit_eV": null, "sizes_of_the_largest_moments_within_atomic_spheres_μB": {"Mn": 4.27}}, "structure": {"cell": {"a": 4.24}, "sites": [["Mn", "1a", 0, 0, 0], ["In", "1b", 0.5, 0.5, 0.5], ["F", "3d", 0.5, 0, 0]], "relaxed_in": "r²SCAN+U (U = 1.7 eV on Mn)", "starting_structure": "a calculated one from the Materials Project"}, "ground_state": {"method": "r²SCAN+U", "program": "dft", "energy_above_hull_meV_per_atom": 60, "band_gap_eV": 3.25, "magnetic_order": "antiferromagnetic"}, "notes_on_the_results": {"notes": ["The remaining notes are on the crystal's structure and ground state.", "Another structure of this formula, one from the Materials Project in space group R3m, lies 7 meV per atom below the crystal."]}, "run_times": {"this_property": ["HSE06 single point (10 atoms, 4×4×4 k-mesh, spin-polarised): 8 s on 16 vCPUs (AMD EPYC)."]}}